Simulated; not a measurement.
{"formula": "Li2ThSnBr8", "space_group": "P-1", "property": "band gap", "method": {"name": "HSE06, without phonons or spin–orbit coupling, but for the values that name the coupling", "program": "dft", "known_error": "In our tests on 31 oxides and halides of Zn, Cd, Ga, In, Ge, Sn or Sb, HSE06's gap was nearly always narrower than the measured one, by 0.55 eV on average."}, "notes": ["The change that spin–orbit coupling makes to the gap is from HSE06 made self-consistent with it.", "Coordinates of k are in the reciprocal axes of the conventional cell."], "values": {"band_gap_eV": 3.73, "gap_type": "indirect", "valence_top_at": "zone-boundary point k = (0, 0, 0.5)", "conduction_bottom_at": "zone-boundary point k = (0, 0.5, 0)", "least_direct_gap_eV": 3.82, "least_direct_gap_at": "zone-boundary point k = (0, 0.5, 0.5)", "band_gap_with_spin_orbit_eV": 3.67, "least_direct_gap_with_spin_orbit_eV": 3.73}, "structure": {"cell": {"a": 6.787, "b": 6.912, "c": 8.781, "alpha": 72.38, "beta": 89.91, "gamma": 78.11}, "sites": [["Li", "2i", 0.4569, 0.354, 0.6721], ["Th", "1a", 0, 0, 0], ["Sn", "1b", 0, 0, 0.5], ["Br", "2i", 0.1177, 0.2385, 0.1822], ["Br", "2i", 0.0978, 0.2646, 0.697], ["Br", "2i", 0.39, 0.748, 0.0466], ["Br", "2i", 0.407, 0.741, 0.5651]], "relaxed_in": "r²SCAN+rVV10", "starting_structure": "a calculated one from the Alexandria database"}, "ground_state": {"method": "r²SCAN+rVV10", "program": "dft", "energy_above_hull_meV_per_atom": 60, "band_gap_eV": 3.01, "band_gap_with_spin_orbit_eV": 2.97, "magnetic_order": "none"}, "run_times": {"this_property": ["HSE06 single point with band energies, 2 runs (12 atoms): 8 s (12 k-points, bands at 3 k-points) and 23 s (18 k-points, bands at 7 k-points) on 16 vCPUs.", "HSE06+SOC single point with band energies (12 atoms, 12 k-points, bands at 3 k-points): 79 s on 16 vCPUs (Intel Xeon).", "Together these used 29 vCPU-minutes."]}}